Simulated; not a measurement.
{"formula": "RbIn2TaCl8", "space_group": "P2/m", "property": "spin–orbit splittings at the band edges", "method": {"name": "r²SCAN with spin–orbit coupling", "program": "dft", "known_error": "In our tests on 11 semiconductors with no atom heavier than tellurium, r²SCAN's split-off energies were typically 5% under the measured ones (in Carrier and Wei, arXiv:cond-mat/0403409), while its gaps are usually too narrow, and its spin splittings have had only one test against measurement (Sakano et al., arXiv:1205.3005)."}, "notes": ["The bands, and so the gap, were made self-consistent with spin–orbit coupling, with no atom moved.", "The crystal has an inversion, which with time reversal keeps every level twofold, so no band's spins are split.", "Coordinates of k are in the reciprocal axes of the conventional cell."], "caution": "The crystal's structure or ground state is in some doubt; see the notes after the results.", "structure": {"cell": {"a": 5.849, "b": 9.192, "c": 7.212, "beta": 109.49}, "sites": [["Rb", "1a", 0, 0, 0], ["In", "2l", 0.5, 0.2321, 0.5], ["Ta", "1b", 0, 0.5, 0], ["Cl", "2m", 0.418, 0, 0.7225], ["Cl", "2n", 0.4106, 0.5, 0.1887], ["Cl", "4o", 0.0602, 0.3164, 0.788]], "relaxed_in": "r²SCAN+rVV10", "starting_structure": "a calculated one from the Alexandria database"}, "values": {"r²SCAN_gap_without_the_coupling_eV": 1.08, "r²SCAN_gap_with_the_coupling_eV": 1.04, "valence_top_at": "zone-boundary point k = (0, 0.5, 0.5)", "conduction_bottom_at": "zone-boundary point k = (0.5, 0.5, −0.5)", "valence_spin_splitting_meV": 0, "valence_spin_splitting_coefficient_α_eV_Å": 0, "conduction_spin_splitting_meV": 0, "conduction_spin_splitting_coefficient_α_eV_Å": 0}, "ground_state": {"method": "r²SCAN+rVV10", "program": "dft", "energy_above_hull_meV_per_atom": 88, "magnetic_order": "none"}, "notes_on_the_results": {"notes": ["Without the coupling, neither edge is a threefold level that lies clear of the other bands, so no split-off energy is given.", "The remaining notes are on the crystal's structure and ground state.", "The crystal's strongest bonds, judged by their lengths, formed layers before its relaxation, and now form a three-dimensional network.", "At its size, the gap in r²SCAN+rVV10 is typically 20 to 40% too narrow, by our tests, and can be under half the real one."]}, "run_times": {"this_property": ["r²SCAN single point, 2 runs (12 atoms): 14 s (36 k-points) and 38 s (120 k-points) on 4 vCPUs (Intel Xeon).", "r²SCAN single point with band energies (12 atoms, 36 k-points, bands at 78 k-points): 10 s on 16 vCPUs (Intel Xeon).", "r²SCAN single point with band energies, 2 runs (12 atoms, 36 k-points): 24 s (bands at 9 k-points) and 27 s (bands at 29 k-points) on 4 vCPUs (Intel Xeon).", "r²SCAN+SOC single point with band energies (12 atoms, 36 k-points, with a search for the band edges over many further k-points): 16 s on 16 vCPUs (Intel Xeon).", "Together these used 14 vCPU-minutes."]}}